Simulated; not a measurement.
{"formula": "Ba2Pt4Ga3Al", "space_group": "P-4m2", "property": "optical response and colour of a metal", "method": {"name": "r²SCAN", "program": "dft", "known_error": "In our tests on 21 metals, its reflectance near 633 nm missed the measured one by 4 percentage points in the median, but by 19 to 28 in copper, TiN and AuAl₂, and in an earlier test by 38 in VN."}, "notes": ["The spectrum is that of independent particles, without local fields or spin–orbit coupling. The free electrons' damping isn't calculated, but taken as 0.1 eV. The transitions between bands are smeared by 0.1 eV, and their lifetimes, which would smooth peaks and dips, are left out.", "A reflectance is a flat surface's at normal incidence, and the colour is that of its mirror reflection in daylight. They and ε are means over polarisations. The film is free-standing and has that mean ε, and the sunlight is AM1.5G. The sphere is far smaller than the wavelength, and a value for a range is a mean over photon energy. The dip is the lowest clear local minimum from 390 to 750 nm, and its place is only rough.", "The lowest plasmon is taken as the first energy at which ε₁ rises through zero with an ε₂ under 2, or under 5 if that zero is sharp. The strongest peak of energy loss can lie far higher. Over 8 eV ε₁ often grazes zero, so the plasmon can be many eV wide, and another zero could have counted. Its energy hasn't been tested against measurement."], "values": {"unscreened_plasma_energy_of_free_electrons_eV": 4.52, "least_unscreened_plasma_energy_over_polarisations_eV": 2.82, "polarisation_of_plasmon_and_onset": "across c", "lowest_plasmon_eV": 12.05, "interband_onset_eV": null, "reflectance_percent": {"450 nm": 49, "550 nm": 58, "633 nm": 66, "650 nm": 65}, "permittivity_at_633_nm": {"ε1": -9.7, "ε2": 14}, "dip_in_reflectance": {"wavelength_nm": 400, "reflectance_percent": 38}, "interband_ε2": {"0.5 eV": 77, "0.75 eV": 59, "1 eV": 38, "1.25 eV": 26, "1.5 eV": 17, "2 eV": 13, "3 eV": 6.9, "5 eV": 5.5}, "plasmonic_quality_−ε1/ε2_at_633_nm": 0.68, "colour_CIELAB": {"L*": 81, "a*": 2, "b*": 11, "C*": 11}, "sunlight_absorbed_by_an_opaque_piece_percent": 35, "daylight_through_a_10_nm_film_percent": 37, "width_of_hyperbolic_range_eV": 0.0, "absorption_of_a_small_sphere_in_water_um2_per_um3": {"400 to 700 nm": 27, "700 to 1350 nm": 5.5}, "mean_interband_ε2_from_800_to_2500_nm": 41}, "structure": {"cell": {"a": 4.459, "c": 10.567}, "sites": [["Ba", "2g", 0, 0.5, 0.245], ["Pt", "1a", 0, 0, 0], ["Pt", "1b", 0.5, 0.5, 0], ["Pt", "2g", 0, 0.5, 0.6234], ["Ga", "1c", 0.5, 0.5, 0.5], ["Ga", "2g", 0, 0.5, 0.8811], ["Al", "1d", 0, 0, 0.5]], "relaxed_in": "r²SCAN", "starting_structure": "a calculated one from the Alexandria database"}, "ground_state": {"method": "r²SCAN", "program": "dft", "energy_above_hull_meV_per_atom": 66, "magnetic_order": "none"}, "notes_on_the_results": {"notes": ["The free electrons' plasma energy is 4.52 eV (5.2 across c and 2.8 along c). The plasmon is given for light polarised across c, where the crystal conducts best. That polarisation's ε₁ first rises through zero at 5.79 eV, but with an ε₂ of 4.1 that is too damped to count as a plasmon. With such a loss a zero counts only if its width is under a fifth of its energy, and this one's width is more than that energy. The lowest zero that is sharp, or has little loss, is the plasmon at 12.05 eV. By axis, the lowest plasmons are: none under 8 eV (a zero at 5.79 eV is too damped) across c and 2.88 eV (a zero at 0.27 eV is too damped) along c.", "Up to 8 eV, the mean ε₂ of the transitions between bands has a local peak of 8.9 at 3.3 eV. For light polarised across c, the ε₂ of the transitions between bands is already over 1 at 0.3 eV, the lowest energy that is looked at, so no onset is given. A clear window, in which it stays under 1 just above the plasmon, is looked for only where the plasmon lies under 5 eV.", "At 633 nm, by axis, ε is −7.8 + 16i across c and −14 + 11i along c. Depending on the polarisation, it reflects 61% across c and 74% along c, a contrast of 12 points by the unrounded values.", "Between 0.5 and 5 eV, a small sphere of it in water absorbs with its most prominent peak at 2.72 eV, where its cross-section for each volume is 44 μm² per μm³ and ε is −2.5 + 3.5i for the polarisation that absorbs most. By 5 eV that cross-section has risen further, to 71. The sphere's plasmon needs ε₁ near −3.5 and a small ε₂.", "From 3.63 eV to 5.78 eV, ε₁ is negative for one polarisation and positive for another, and that is the widest of several such stretches. But to count as hyperbolic it has to be larger in size than ε₂ in both, and no such range is 0.05 eV wide. Within that stretch it comes nearest at 4.03 eV, where ε is −2.1 + 5.8i across c and 2.0 + 5.5i along c."]}, "run_times": {"this_property": ["r²SCAN single point with independent-particle optics (10 atoms, 294 k-points, 147-point k-mesh for the optics, 161 bands, k·p interpolation between the k-points): 2.5 min on 4 vCPUs (AMD EPYC)."]}}